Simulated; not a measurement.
{"formula": "LaMgRh4", "space_group": "F-43m", "property": "Bader charges", "method": {"name": "r²SCAN, with Bader's analysis of the density", "program": "our DFT code", "known_error": "In our tests on over 100 crystals, our DFT code's and VASP's mean charges of an element differed by 0.01 e in the median, and by about 0.3 e at most, in perchlorates, where our DFT code's match a calculation with all the electrons."}, "notes": ["A Bader charge is not an oxidation state: in a salt it's usually smaller, and in an alloy it also counts how the atoms share the space.", "Our own script averages the atoms' charges, and gives any maximum of the density on a bond between two like atoms of a non-metal or metalloid to those atoms.", "Electrons between the atoms, as in an electride, count as an atom's unless the density has a maximum there."], "structure": {"cell": {"a": 7.499}, "sites": [["La", "4a", 0, 0, 0], ["Mg", "4c", 0.25, 0.25, 0.25], ["Rh", "16e", 0.6243, 0.6243, 0.6243]], "relaxed_in": "r²SCAN", "starting_structure": "a calculated one from the Alexandria database"}, "values": {"mean_charges_e": {"La": 1.42, "Mg": 1.58, "Rh": -0.75}, "mean_basin_volumes_Å3": {"La": 19.6, "Mg": 6.5, "Rh": 19.8}}, "ground_state": {"method": "r²SCAN", "program": "our DFT code", "energy_above_hull_meV_per_atom": 66, "magnetic_order": "none"}, "run_times": {"this_property": ["Our DFT code, r²SCAN single point with Bader charges (6 atoms, 1,024 k-points): 12 s on 4 vCPUs (AMD EPYC)."]}}